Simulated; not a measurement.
{"material": "amorphous P₀.₆Zr₀.₄O₂.₃ on monolayer WS₂", "family": "amorphous insulators on monolayer channels", "design": {"channel": "WS2", "host": "P", "guest": "Zr", "share": 0.4, "nitrogen": 0}, "what": "one periodic stack of amorphous P₀.₆Zr₀.₄O₂.₃ and monolayer WS₂, with two interfaces", "formula": "W12Zr15H8O89P22S24", "method": "A stack is periodic, with one perfect trigonal prismatic sheet of 12 formula units between the two faces of a film of the insulator. The film was melted and quenched alone by the learned potential PET-MAD, with every mass set to 25 u, and four hydrogens on each face, which extra anions balance (two H₂O in an oxide). Restraints kept it within 21 Å, the anions apart, and each hydrogen on an anion near its face. That potential, with D3's dispersion, laid the sheet on the film and set the stack's height. Then r²SCAN+rVV10 relaxed its atoms for up to about eight steps at Γ, and r²SCAN at one other k-point lined up the sheet and the film's middle by the potentials at their atoms. The insulator's edges are medians over 6 cells of the glass alone, which PET-MAD quenched and r²SCAN relaxed. They are from PBE0 with 1/ε∞ of exact exchange, in one snapshot of PET-MAD's zero-point and 300 K vibrations. The sheet is cut from the 2H crystal, as r²SCAN+rVV10 relaxes that. Its edges are the free sheet's in HSE06, each moved as spin–orbit coupling moves r²SCAN's. The code is our DFT code, but for the crystal, the spin–orbit shifts and the glass's ε∞, which are VASP's.", "check_against_measurements": {"summary": "This method failed its check, against 20 barriers for holes by photoemission on MoS₂ and WS₂ of one or more layers. A change of insulator was 1.31 eV off (root mean square), where 0.5 was allowed and predicting no change gives 1.28. The values were 1.0 eV off, and the worst, one each of TiO₂ and ZnO, 2.5 eV. Three changes of channel on silica were 0.95 eV off, against 0.57. Six conduction edges by internal photoemission were from 0.4 eV too low to 1.4 eV too high. These figures are from before hydrogen was tethered to the anions in the melt. The channel's gap, which the barrier for electrons subtracts, is unchecked, as are the density, the permittivity and the bonds.", "properties": {}}, "caveats": ["The barriers rest on the dipoles of the film's faces, which the potential and the assumed amount of hydrogen set, and the standard errors leave that out. The potential feels no long-range field, and nothing keeps a film unpolarised. So a stack's barriers are for the film's middle, between faces whose own can differ by 2 eV. An insulator that is grown on a sheet may meet it quite differently, and its screening of the sheet's gap isn't included.", "A stack has a gap if r²SCAN gives it over 0.3 eV at its one k-point. The others are averaged in, and the mean is unsound if they are the majority.", "By our own rule, a cell is partly crystallised if its cations' strongest Bragg peak is over half a perfect crystal's. Glassy ones have 0.15 to 0.4 of it, and some lie between.", "The hybrid's gaps of these glasses can miss those of real films by about 2 eV either way. Silica's is 9.9 eV against a measured 8.9 (Afanas'ev and Stesmans, 2000).", "The quick quench leaves defects in some films, such as molecules of water, or silicon with under four anions."], "this_stack": {"electron_barrier_ev": 2.124, "hole_barrier_ev": 3.366, "r2scan_gap_at_one_k_point_ev": 2.446}, "mean_of_all_stacks": {"electron_barrier_ev": 1.381, "hole_barrier_ev": 4.11, "percent_with_a_gap": 100.0}, "partly_crystallised": false, "strongest_bragg_peak_of_the_cations": 0.251, "closest_pair_across_without_hydrogen": {"atoms": "S–O", "angstrom": 2.81}, "hydrogens_on_no_anion": 0, "oxygens_with_two_or_more_hydrogens": 1, "quench_ps": 14.4, "structure_from_learned_potential": {"lattice_angstrom": [[10.97, 0.0, 0.0], [-5.485, 9.5, 0.0], [0.0, 0.0, 26.733]], "sites_fractional": [["W", 0.177, 0.6616, 0.0487], ["S", 0.8452, 0.3283, 0.9901], ["S", 0.8431, 0.3282, 0.1067], ["W", 0.3439, 0.9946, 0.0485], ["S", 0.0105, 0.6622, 0.9904], ["S", 0.0104, 0.6612, 0.1072], ["W", 0.1784, 0.1618, 0.05], ["S", 0.8446, 0.8288, 0.9906], ["S", 0.8433, 0.8276, 0.1079], ["W", 0.3446, 0.4951, 0.0489], ["S", 0.0126, 0.1606, 0.9924], ["S", 0.0105, 0.1618, 0.1081], ["W", 0.5091, 0.8267, 0.0481], ["S", 0.1771, 0.4942, 0.9905], ["S", 0.1775, 0.4957, 0.1073], ["W", 0.5112, 0.3291, 0.0483], ["S", 0.1764, 0.9952, 0.991], ["S", 0.1779, 0.9942, 0.1076], ["W", 0.6772, 0.6616, 0.0488], ["S", 0.3427, 0.3277, 0.9906], ["S", 0.3459, 0.3297, 0.1076], ["W", 0.8448, 0.994, 0.0494], ["S", 0.5104, 0.6606, 0.99], ["S", 0.5104, 0.6622, 0.1072], ["W", 0.6773, 0.1622, 0.0479], ["S", 0.3429, 0.8279, 0.9899], ["S", 0.344, 0.8284, 0.1067], ["W", 0.8433, 0.495, 0.0485], ["S", 0.5102, 0.1613, 0.9896], ["S", 0.5112, 0.1621, 0.106], ["W", 0.0097, 0.8276, 0.0493], ["S", 0.6774, 0.4956, 0.9898], ["S", 0.6772, 0.495, 0.1072], ["W", 0.0107, 0.3279, 0.0491], ["S", 0.6789, 0.9949, 0.9903], ["S", 0.6752, 0.994, 0.106], ["P", 0.9225, 0.6826, 0.3737], ["O", 0.6803, 0.7182, 0.6748], ["O", 0.3006, 0.6927, 0.6139], ["Zr", 0.7707, 0.1918, 0.5385], ["O", 0.0496, 0.2974, 0.3605], ["O", 0.653, 0.2314, 0.2811], ["O", 0.0534, 0.1782, 0.5878], ["O", 0.9499, 0.9018, 0.5003], ["Zr", 0.0329, 0.2866, 0.8335], ["P", 0.0466, 0.4431, 0.4669], ["O", 0.4995, 0.2407, 0.5688], ["P", 0.6922, 0.861, 0.6743], ["O", 0.6744, 0.2869, 0.5], ["O", 0.5079, 0.2749, 0.8186], ["O", 0.4233, 0.0065, 0.3591], ["P", 0.5415, 0.053, 0.4], ["O", 0.8296, 0.7137, 0.7606], ["Zr", 0.4148, 0.3822, 0.8028], ["O", 0.1928, 0.4595, 0.4651], ["O", 0.5573, 0.8054, 0.7898], ["O", 0.051, 0.7089, 0.5912], ["P", 0.0308, 0.7786, 0.6396], ["Zr", 0.513, 0.1998, 0.6466], ["Zr", 0.3472, 0.814, 0.6731], ["O", 0.9538, 0.4072, 0.6615], ["O", 0.931, 0.2996, 0.4822], ["O", 0.5646, 0.0127, 0.5323], ["Zr", 0.6403, 0.23, 0.7833], ["O", 0.2096, 0.3738, 0.229], ["Zr", 0.3616, 0.4237, 0.4683], ["P", 0.8608, 0.6094, 0.7898], ["Zr", 0.9025, 0.9603, 0.5723], ["P", 0.2991, 0.5922, 0.3221], ["O", 0.7642, 0.8431, 0.8655], ["O", 0.5568, 0.2427, 0.7186], ["O", 0.7486, 0.1511, 0.7356], ["O", 0.1352, 0.5093, 0.8538], ["O", 0.7514, 0.736, 0.2499], ["Zr", 0.1702, 0.6461, 0.559], ["O", 0.2179, 0.039, 0.3827], ["O", 0.7981, 0.5344, 0.3874], ["P", 0.8557, 0.1031, 0.7377], ["O", 0.133, 0.5309, 0.3228], ["O", 0.2125, 0.293, 0.8266], ["O", 0.8206, 0.3046, 0.8308], ["O", 0.6187, 0.9767, 0.3878], ["O", 0.91, 0.1083, 0.7905], ["O", 0.3109, 0.1859, 0.6578], ["O", 0.821, 0.0486, 0.5313], ["O", 0.4566, 0.0039, 0.4503], ["O", 0.6834, 0.1258, 0.2055], ["P", 0.6606, 0.6205, 0.5309], ["Zr", 0.672, 0.3645, 0.3435], ["P", 0.4641, 0.9058, 0.4955], ["P", 0.345, 0.334, 0.6692], ["O", 0.2519, 0.3768, 0.6333], ["O", 0.6247, 0.714, 0.3328], ["O", 0.5008, 0.4306, 0.6583], ["O", 0.7273, 0.1998, 0.6185], ["O", 0.1365, 0.4368, 0.5688], ["O", 0.3391, 0.6242, 0.2669], ["P", 0.3341, 0.0841, 0.3483], ["O", 0.748, 0.6597, 0.4798], ["O", 0.3765, 0.7112, 0.357], ["O", 0.5109, 0.8135, 0.4696], ["O", 0.3608, 0.8436, 0.7544], ["O", 0.9423, 0.1873, 0.8968], ["Zr", 0.5725, 0.7653, 0.3996], ["P", 0.5732, 0.326, 0.5231], ["Zr", 0.7001, 0.5527, 0.6987], ["O", 0.7792, 0.858, 0.4268], ["O", 0.7415, 0.7371, 0.5671], ["O", 0.6667, 0.4847, 0.5454], ["P", 0.0118, 0.4169, 0.3563], ["P", 0.8291, 0.3625, 0.626], ["Zr", 0.1833, 0.633, 0.7868], ["O", 0.7911, 0.5912, 0.8401], ["O", 0.0179, 0.9028, 0.6204], ["O", 0.5651, 0.5313, 0.7563], ["O", 0.3456, 0.7669, 0.8375], ["O", 0.0207, 0.6641, 0.7919], ["O", 0.4447, 0.1283, 0.2194], ["P", 0.2004, 0.3003, 0.3544], ["O", 0.6637, 0.5162, 0.3043], ["O", 0.3096, 0.4602, 0.3372], ["O", 0.2749, 0.0131, 0.2928], ["O", 0.7858, 0.9418, 0.7222], ["O", 0.4797, 0.3289, 0.4816], ["O", 0.0505, 0.566, 0.493], ["O", 0.2476, 0.2903, 0.406], ["O", 0.5507, 0.8487, 0.6804], ["O", 0.5415, 0.0222, 0.8129], ["O", 0.0163, 0.4695, 0.4096], ["P", 0.8611, 0.8099, 0.4585], ["O", 0.7893, 0.4732, 0.7568], ["O", 0.4978, 0.5424, 0.8493], ["O", 0.6334, 0.2112, 0.3983], ["O", 0.8748, 0.3717, 0.3319], ["O", 0.5103, 0.5791, 0.5214], ["O", 0.2293, 0.6085, 0.7136], ["O", 0.7736, 0.9489, 0.6296], ["P", 0.4611, 0.8666, 0.8], ["O", 0.4334, 0.0033, 0.6438], ["O", 0.7262, 0.4079, 0.6462], ["O", 0.3162, 0.8179, 0.5165], ["O", 0.8979, 0.6698, 0.6658], ["O", 0.9787, 0.1855, 0.7019], ["P", 0.1747, 0.3238, 0.5775], ["O", 0.9537, 0.7743, 0.4239], ["O", 0.2755, 0.3249, 0.5395], ["P", 0.5761, 0.1225, 0.243], ["O", 0.2296, 0.8685, 0.213], ["O", 0.471, 0.9659, 0.2623], ["O", 0.4826, 0.5714, 0.4223], ["O", 0.8628, 0.7482, 0.3352], ["O", 0.8831, 0.4063, 0.5729], ["O", 0.0535, 0.6939, 0.3565], ["O", 0.4483, 0.2382, 0.3401], ["O", 0.292, 0.3577, 0.7195], ["O", 0.1577, 0.8192, 0.6732], ["Zr", 0.1141, 0.4016, 0.6983], ["Zr", 0.6605, 0.6978, 0.816], ["O", 0.1826, 0.2088, 0.3118], ["P", 0.3309, 0.976, 0.2457], ["O", 0.0672, 0.4132, 0.7683], ["P", 0.7207, 0.6798, 0.3006], ["H", 0.1186, 0.3387, 0.2138], ["H", 0.198, 0.305, 0.2549], ["H", 0.6548, 0.0576, 0.1775], ["H", 0.292, 0.5326, 0.2469], ["H", 0.8497, 0.1702, 0.9048], ["H", 0.8313, 0.3794, 0.8527], ["H", 0.1978, 0.5551, 0.8814], ["H", 0.8241, 0.9419, 0.8717]]}, "structure_after_r2scan": {"lattice_angstrom": [[10.97, 0.0, 0.0], [-5.485, 9.5, 0.0], [0.0, 0.0, 26.733]], "sites_fractional": [["W", 0.1979, 0.6666, 0.0462], ["S", 0.8661, 0.334, 0.9874], ["S", 0.8646, 0.3333, 0.1047], ["W", 0.3648, 0.9993, 0.0459], ["S", 0.0315, 0.667, 0.9875], ["S", 0.0312, 0.666, 0.1051], ["W", 0.1993, 0.1666, 0.0474], ["S", 0.8656, 0.8338, 0.9878], ["S", 0.8647, 0.8323, 0.1055], ["W", 0.3653, 0.4998, 0.0464], ["S", 0.0342, 0.1659, 0.9891], ["S", 0.032, 0.1668, 0.106], ["W", 0.5302, 0.8318, 0.0457], ["S", 0.1981, 0.4992, 0.9877], ["S", 0.1984, 0.5001, 0.105], ["W", 0.5319, 0.334, 0.0459], ["S", 0.1978, 0.0002, 0.9879], ["S", 0.199, 0.999, 0.1054], ["W", 0.6984, 0.6669, 0.0462], ["S", 0.3641, 0.3325, 0.9877], ["S", 0.3665, 0.3344, 0.1055], ["W", 0.8661, 0.9996, 0.0469], ["S", 0.5314, 0.6658, 0.9872], ["S", 0.5316, 0.6667, 0.1049], ["W", 0.6985, 0.1672, 0.0456], ["S", 0.3641, 0.8325, 0.9871], ["S", 0.365, 0.833, 0.1048], ["W", 0.8649, 0.5002, 0.0461], ["S", 0.5314, 0.1668, 0.987], ["S", 0.5319, 0.1671, 0.1039], ["W", 0.0314, 0.833, 0.0467], ["S", 0.6985, 0.5006, 0.9872], ["S", 0.6984, 0.5001, 0.1049], ["W", 0.0317, 0.3326, 0.0465], ["S", 0.6994, 0.9995, 0.9877], ["S", 0.6962, 0.9988, 0.1042], ["P", 0.9166, 0.679, 0.3753], ["O", 0.6864, 0.7175, 0.6759], ["O", 0.285, 0.6912, 0.6152], ["Zr", 0.7685, 0.1906, 0.5386], ["O", 0.0459, 0.2972, 0.3589], ["O", 0.6466, 0.2366, 0.2794], ["O", 0.0427, 0.1755, 0.5872], ["O", 0.942, 0.8953, 0.5023], ["Zr", 0.0251, 0.2829, 0.834], ["P", 0.0423, 0.4416, 0.4663], ["O", 0.4903, 0.2339, 0.5699], ["P", 0.683, 0.8528, 0.6745], ["O", 0.6682, 0.2829, 0.5018], ["O", 0.5057, 0.2758, 0.82], ["O", 0.4157, 0.003, 0.3604], ["P", 0.5344, 0.05, 0.401], ["O", 0.8242, 0.7137, 0.7639], ["Zr", 0.4084, 0.3795, 0.804], ["O", 0.1874, 0.456, 0.4636], ["O", 0.5521, 0.8074, 0.7924], ["O", 0.0369, 0.7079, 0.5932], ["P", 0.0224, 0.7778, 0.6425], ["Zr", 0.514, 0.2047, 0.6482], ["Zr", 0.341, 0.813, 0.6752], ["O", 0.9545, 0.4155, 0.6607], ["O", 0.9273, 0.2987, 0.4831], ["O", 0.5596, 0.0095, 0.533], ["Zr", 0.6394, 0.2363, 0.7843], ["O", 0.2057, 0.382, 0.2315], ["Zr", 0.354, 0.4174, 0.4679], ["P", 0.8569, 0.6113, 0.7934], ["Zr", 0.8909, 0.9546, 0.5736], ["P", 0.2943, 0.5916, 0.3222], ["O", 0.7578, 0.8441, 0.8663], ["O", 0.5635, 0.269, 0.719], ["O", 0.736, 0.1503, 0.7341], ["O", 0.1327, 0.5066, 0.855], ["O", 0.7485, 0.736, 0.2517], ["Zr", 0.1541, 0.6416, 0.5609], ["O", 0.2107, 0.0362, 0.3833], ["O", 0.7923, 0.5307, 0.3887], ["P", 0.8447, 0.1039, 0.736], ["O", 0.1291, 0.5321, 0.3232], ["O", 0.2052, 0.29, 0.8255], ["O", 0.8181, 0.307, 0.8315], ["O", 0.6112, 0.973, 0.3893], ["O", 0.9019, 0.1111, 0.7883], ["O", 0.3103, 0.1871, 0.6586], ["O", 0.8124, 0.0425, 0.5309], ["O", 0.4497, 0.0012, 0.4515], ["O", 0.6785, 0.13, 0.2042], ["P", 0.6511, 0.6142, 0.5319], ["Zr", 0.6657, 0.3621, 0.3435], ["P", 0.4555, 0.902, 0.4969], ["P", 0.3406, 0.3348, 0.669], ["O", 0.2444, 0.3726, 0.6327], ["O", 0.6193, 0.7129, 0.334], ["O", 0.4955, 0.4348, 0.658], ["O", 0.7312, 0.2063, 0.6176], ["O", 0.1328, 0.4356, 0.5677], ["O", 0.3382, 0.6315, 0.2678], ["P", 0.3272, 0.0813, 0.3489], ["O", 0.74, 0.653, 0.481], ["O", 0.3695, 0.7068, 0.3588], ["O", 0.4998, 0.8078, 0.4706], ["O", 0.3557, 0.8421, 0.7562], ["O", 0.9276, 0.1681, 0.8937], ["Zr", 0.5648, 0.7613, 0.4009], ["P", 0.565, 0.3203, 0.5243], ["Zr", 0.6938, 0.5454, 0.7018], ["O", 0.7711, 0.8517, 0.4288], ["O", 0.7311, 0.7311, 0.5681], ["O", 0.6571, 0.4786, 0.5467], ["P", 0.0064, 0.4156, 0.3553], ["P", 0.8308, 0.3697, 0.6248], ["Zr", 0.179, 0.6334, 0.7897], ["O", 0.784, 0.5901, 0.843], ["O", 0.0005, 0.8979, 0.6242], ["O", 0.5586, 0.5315, 0.7576], ["O", 0.3408, 0.7712, 0.8399], ["O", 0.0168, 0.6653, 0.7961], ["O", 0.4358, 0.1246, 0.2189], ["P", 0.1957, 0.2986, 0.3529], ["O", 0.6579, 0.5154, 0.3056], ["O", 0.3047, 0.4585, 0.3355], ["O", 0.2709, 0.0112, 0.2935], ["O", 0.7748, 0.9418, 0.7215], ["O", 0.4729, 0.3237, 0.4824], ["O", 0.0491, 0.567, 0.4915], ["O", 0.2427, 0.2896, 0.4046], ["O", 0.5352, 0.8249, 0.6807], ["O", 0.5358, 0.0258, 0.8132], ["O", 0.0067, 0.4625, 0.4093], ["P", 0.8533, 0.8036, 0.4603], ["O", 0.7873, 0.4751, 0.7601], ["O", 0.4885, 0.5404, 0.8498], ["O", 0.6276, 0.2083, 0.3987], ["O", 0.8695, 0.3709, 0.3309], ["O", 0.5012, 0.5728, 0.5218], ["O", 0.2203, 0.6091, 0.7153], ["O", 0.7569, 0.9428, 0.6289], ["P", 0.4564, 0.8692, 0.8021], ["O", 0.4458, 0.0098, 0.6513], ["O", 0.7252, 0.4128, 0.6441], ["O", 0.3083, 0.8161, 0.5186], ["O", 0.8992, 0.6672, 0.6724], ["O", 0.9666, 0.1872, 0.6996], ["P", 0.1667, 0.3199, 0.577], ["O", 0.9473, 0.7698, 0.4258], ["O", 0.2664, 0.3177, 0.5391], ["P", 0.5713, 0.125, 0.2418], ["O", 0.2259, 0.8596, 0.2157], ["O", 0.4709, 0.9702, 0.2634], ["O", 0.4783, 0.567, 0.423], ["O", 0.8566, 0.7461, 0.3375], ["O", 0.8863, 0.4144, 0.5719], ["O", 0.0479, 0.6908, 0.358], ["O", 0.4424, 0.2356, 0.3413], ["O", 0.2859, 0.3583, 0.7191], ["O", 0.1582, 0.8294, 0.6723], ["Zr", 0.1096, 0.4028, 0.6995], ["Zr", 0.6541, 0.6975, 0.818], ["O", 0.1783, 0.2045, 0.3113], ["P", 0.327, 0.973, 0.2465], ["O", 0.0618, 0.4127, 0.7694], ["P", 0.716, 0.6789, 0.3022], ["H", 0.1338, 0.3432, 0.2062], ["H", 0.1894, 0.3036, 0.2539], ["H", 0.6543, 0.0607, 0.177], ["H", 0.2907, 0.5421, 0.2467], ["H", 0.8344, 0.1457, 0.9037], ["H", 0.8306, 0.3828, 0.8534], ["H", 0.1945, 0.5494, 0.8833], ["H", 0.822, 0.9414, 0.8741]]}, "definitions": "The barrier for holes is the channel's valence edge less the insulator's, and that for electrons is the insulator's conduction edge less the channel's. By our own rule, the glass's valence edge passes over one filled level for every 20 anions, which in oxides usually puts it 0.2 to 0.7 eV under the highest, and with nitrogen can put it further. Its conduction edge passes over up to as many empty levels that are spread over fewer than ten atoms.", "run_times": ["r²SCAN and HSE06 on the channel in our DFT code, 2 runs (3 to 12 atoms): 22 to 28 s each on 16 vCPUs (AMD EPYC, Intel Xeon).", "melt, quench and vibrations of the glass with PET-MAD, 6 runs (99 atoms): 1,820 to 2,513 s each on 4 vCPUs (AMD EPYC).", "r²SCAN relaxation of the glass in our DFT code, 6 runs (99 atoms): 142 to 941 s each on 16 vCPUs (AMD EPYC, Intel Xeon).", "levels of the glass in our DFT code, once with HSE06 and twice with dielectric-dependent PBE0, 6 runs (99 atoms): 174 to 318 s each on 16 vCPUs (AMD EPYC).", "melt and quench of the film with PET-MAD, 16 runs (134 atoms): 1,453 to 2,413 s each on 4 vCPUs (AMD EPYC, Intel Xeon).", "relaxation of the sheet on the film with PET-MAD and D3, 16 runs (170 atoms): 520 to 1,025 s each on 4 vCPUs (AMD EPYC).", "r²SCAN+rVV10 relaxation of the stack in our DFT code, 16 runs (170 atoms): 60 to 242 s each on 16 vCPUs (AMD EPYC, Intel Xeon)."]}